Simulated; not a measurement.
{"series": "AlN with 4 X on cation sites and 4 Ti on cation sites, in a cell of 48 formula units, as a film at +1% strain", "what_changes": "the element X", "about": "These values are gathered from the members' own records, and the series may have further members that aren't given here. A pair of members is compared in the methods that have both. The methods disagree on it if two put it in opposite orders, each by more than any stated margin, and it's otherwise too close to tell if one is within that margin. Signs are counted likewise. A percentage is null where the mean size is within the margin. Agreement between methods doesn't show that they're right.", "quantities": [{"quantity": "the wurtzite phase's gap, in eV", "methods_and_checks": ["DFT, from structures that the learned potential PET-MAD proposed. Each semilocal functional has its own relaxations, and any other method is a single point on those of r²SCAN+rVV10. A film is a bulk cell, strained from its own composition's stress-free wurtzite phase. The gap counts a defect's level. The nearest checks against measurements follow. The HSE06 gap, against AlScN, AlBN, AlYN and ZnMgO films: 12% off on 13 values (mark 10%); the changes are 39% off; 7 of 8 go the right way. This missed our marks."], "members": [{"member": "Mg", "r²SCAN+rVV10": 2.22, "r²SCAN": 2.22, "PBEsol": 1.92, "LDA": 1.91, "HSE06": 3.15}, {"member": "Ca", "r²SCAN+rVV10": 1.98, "r²SCAN": 1.98, "PBEsol": 1.72, "LDA": 1.7, "HSE06": 2.96}, {"member": "Zn", "r²SCAN+rVV10": 1.98, "r²SCAN": 1.99, "PBEsol": 1.72, "LDA": 1.7, "HSE06": 2.94}], "agreement": {"margin": 0.03, "all methods": {"on_each_member's_sign": {"agree": 3, "disagree": 0}, "on_each_pair's_order": {"agree": 2, "disagree": 0, "too_close_to_tell": 1}}, "r²SCAN against r²SCAN+rVV10": {"on_each_member's_sign": {"agree": 3, "disagree": 0}, "on_each_pair's_order": {"agree": 2, "disagree": 0, "too_close_to_tell": 1}, "mean_difference": 0.00333, "mean_absolute_difference_as_percent_of_the_mean_size": 0.2, "mean_absolute_difference_in_changes_between_members_as_percent_of_their_mean_size": 4.2}, "PBEsol against r²SCAN+rVV10": {"on_each_member's_sign": {"agree": 3, "disagree": 0}, "on_each_pair's_order": {"agree": 2, "disagree": 0, "too_close_to_tell": 1}, "mean_difference": -0.273, "mean_absolute_difference_as_percent_of_the_mean_size": 13.3, "mean_absolute_difference_in_changes_between_members_as_percent_of_their_mean_size": 16.7}, "LDA against r²SCAN+rVV10": {"on_each_member's_sign": {"agree": 3, "disagree": 0}, "on_each_pair's_order": {"agree": 2, "disagree": 0, "too_close_to_tell": 1}, "mean_difference": -0.29, "mean_absolute_difference_as_percent_of_the_mean_size": 14.1, "mean_absolute_difference_in_changes_between_members_as_percent_of_their_mean_size": 12.5}, "HSE06 against r²SCAN+rVV10": {"on_each_member's_sign": {"agree": 3, "disagree": 0}, "on_each_pair's_order": {"agree": 2, "disagree": 0, "too_close_to_tell": 1}, "mean_difference": 0.957, "mean_absolute_difference_as_percent_of_the_mean_size": 46.4, "mean_absolute_difference_in_changes_between_members_as_percent_of_their_mean_size": 20.8}}}, {"quantity": "the barrier to uniform reversal by the layered hexagonal structure, in meV per formula unit", "methods_and_checks": ["DFT, from structures that the learned potential PET-MAD proposed. Each semilocal functional has its own relaxations, and any other method is a single point on those of r²SCAN+rVV10. A film is a bulk cell, strained from its own composition's stress-free wurtzite phase. A barrier is its top over the starting state, so it leaves out the larger climb from any lower structure on the way. Barriers have no measured values. The nearest checks against measurements follow, for r²SCAN+rVV10. The steepest slope of a uniform reversal's energy against its polarisation, in stress-free cells, against alloy films' coercive fields: 4.0 times as large on 9 values (mark 50%). This missed our marks. In clamped AlScN it's 6 times. Films switch by nuclei and moving walls. That slope's relative changes, against those of coercive fields: the changes are 39% off; 12 of 14 go the right way. This met our marks."], "members": [{"member": "Mg", "r²SCAN+rVV10": 248.3, "r²SCAN": 256.2, "PBEsol": 215.1, "LDA": 213.2, "HSE06": 246.8}, {"member": "Ca", "r²SCAN+rVV10": 297.0, "r²SCAN": 304.7, "PBEsol": 254.5, "LDA": 253.2, "HSE06": 295.3}, {"member": "Zn", "r²SCAN+rVV10": 286.1, "r²SCAN": 293.4, "PBEsol": 251.4, "LDA": 253.7, "HSE06": 285.7}], "agreement": {"margin": 2.0, "all methods": {"on_each_member's_sign": {"agree": 3, "disagree": 0}, "on_each_pair's_order": {"agree": 2, "disagree": 0, "too_close_to_tell": 1}}, "r²SCAN against r²SCAN+rVV10": {"on_each_member's_sign": {"agree": 3, "disagree": 0}, "on_each_pair's_order": {"agree": 3, "disagree": 0}, "mean_difference": 7.63, "mean_absolute_difference_as_percent_of_the_mean_size": 2.8, "mean_absolute_difference_in_changes_between_members_as_percent_of_their_mean_size": 1.2}, "PBEsol against r²SCAN+rVV10": {"on_each_member's_sign": {"agree": 3, "disagree": 0}, "on_each_pair's_order": {"agree": 3, "disagree": 0}, "mean_difference": -36.8, "mean_absolute_difference_as_percent_of_the_mean_size": 13.3, "mean_absolute_difference_in_changes_between_members_as_percent_of_their_mean_size": 19.1}, "LDA against r²SCAN+rVV10": {"on_each_member's_sign": {"agree": 3, "disagree": 0}, "on_each_pair's_order": {"agree": 2, "disagree": 0, "too_close_to_tell": 1}, "mean_difference": -37.1, "mean_absolute_difference_as_percent_of_the_mean_size": 13.4, "mean_absolute_difference_in_changes_between_members_as_percent_of_their_mean_size": 23.4}, "HSE06 against r²SCAN+rVV10": {"on_each_member's_sign": {"agree": 3, "disagree": 0}, "on_each_pair's_order": {"agree": 3, "disagree": 0}, "mean_difference": -1.2, "mean_absolute_difference_as_percent_of_the_mean_size": 0.4, "mean_absolute_difference_in_changes_between_members_as_percent_of_their_mean_size": 2.7}}}, {"quantity": "the barrier on the lowest free path found, in meV per formula unit", "methods_and_checks": ["DFT, from structures that the learned potential PET-MAD proposed. Each semilocal functional has its own relaxations, and any other method is a single point on those of r²SCAN+rVV10. A film is a bulk cell, strained from its own composition's stress-free wurtzite phase. A barrier is its top over the starting state, so it leaves out the larger climb from any lower structure on the way. On a free path the rows of atoms needn't reverse in step, so its barrier depends on the cell's size. The main method is r²SCAN+rVV10. The other methods have only the saddle that is highest in the main one. Barriers have no measured values. The nearest checks against measurements follow, for r²SCAN+rVV10. The steepest slope of a uniform reversal's energy against its polarisation, in stress-free cells, against alloy films' coercive fields: 4.0 times as large on 9 values (mark 50%). This missed our marks. In clamped AlScN it's 6 times. Films switch by nuclei and moving walls. That slope's relative changes, against those of coercive fields: the changes are 39% off; 12 of 14 go the right way. This met our marks."], "members": [{"member": "Mg", "r²SCAN+rVV10": 76.5, "r²SCAN": 73.5, "PBEsol": 73.6, "LDA": 76.3, "HSE06": 73.5}, {"member": "Ca", "r²SCAN+rVV10": 69.8, "r²SCAN": 66.8, "PBEsol": 66.8, "LDA": 69.4, "HSE06": 66.6}, {"member": "Zn", "r²SCAN+rVV10": 77.5, "r²SCAN": 74.3, "PBEsol": 74.7, "LDA": 77.9, "HSE06": 74.1}], "agreement": {"margin": 2.0, "all methods": {"on_each_member's_sign": {"agree": 3, "disagree": 0}, "on_each_pair's_order": {"agree": 2, "disagree": 0, "too_close_to_tell": 1}}, "r²SCAN against r²SCAN+rVV10": {"on_each_member's_sign": {"agree": 3, "disagree": 0}, "on_each_pair's_order": {"agree": 2, "disagree": 0, "too_close_to_tell": 1}, "mean_difference": -3.07, "mean_absolute_difference_as_percent_of_the_mean_size": 4.1, "mean_absolute_difference_in_changes_between_members_as_percent_of_their_mean_size": 2.6}, "PBEsol against r²SCAN+rVV10": {"on_each_member's_sign": {"agree": 3, "disagree": 0}, "on_each_pair's_order": {"agree": 2, "disagree": 0, "too_close_to_tell": 1}, "mean_difference": -2.9, "mean_absolute_difference_as_percent_of_the_mean_size": 3.9, "mean_absolute_difference_in_changes_between_members_as_percent_of_their_mean_size": 2.6}, "LDA against r²SCAN+rVV10": {"on_each_member's_sign": {"agree": 3, "disagree": 0}, "on_each_pair's_order": {"agree": 2, "disagree": 0, "too_close_to_tell": 1}, "mean_difference": -0.0667, "mean_absolute_difference_as_percent_of_the_mean_size": 0.4, "mean_absolute_difference_in_changes_between_members_as_percent_of_their_mean_size": 10.4}, "HSE06 against r²SCAN+rVV10": {"on_each_member's_sign": {"agree": 3, "disagree": 0}, "on_each_pair's_order": {"agree": 2, "disagree": 0, "too_close_to_tell": 1}, "mean_difference": -3.2, "mean_absolute_difference_as_percent_of_the_mean_size": 4.3, "mean_absolute_difference_in_changes_between_members_as_percent_of_their_mean_size": 5.2}}}, {"quantity": "the polarisation that reverses by the layered hexagonal structure, in μC/cm²", "methods_and_checks": ["DFT, from structures that the learned potential PET-MAD proposed. Each semilocal functional has its own relaxations, and any other method is a single point on those of r²SCAN+rVV10. A film is a bulk cell, strained from its own composition's stress-free wurtzite phase. The nearest checks against measurements follow, for r²SCAN+rVV10. The polarisation, against the remanent one of AlScN, AlBN, AlYN, AlGdN, GaScN and ZnMgO films: 7% off on 15 values (mark 10%); the changes are 37% off; 6 of 6 go the right way. This met our marks."], "members": [{"member": "Mg", "r²SCAN+rVV10": 123.8, "r²SCAN": 123.8, "PBEsol": 122.3, "LDA": 123.9}, {"member": "Ca", "r²SCAN+rVV10": 121.8, "r²SCAN": 121.8, "PBEsol": 120.3, "LDA": 121.9}, {"member": "Zn", "r²SCAN+rVV10": 125.5, "r²SCAN": 125.5, "PBEsol": 124.2, "LDA": 125.9}], "agreement": {"margin": 0.3, "all methods": {"on_each_member's_sign": {"agree": 3, "disagree": 0}, "on_each_pair's_order": {"agree": 3, "disagree": 0}}, "r²SCAN against r²SCAN+rVV10": {"on_each_member's_sign": {"agree": 3, "disagree": 0}, "on_each_pair's_order": {"agree": 3, "disagree": 0}, "mean_difference": 0.0, "mean_absolute_difference_as_percent_of_the_mean_size": 0.0, "mean_absolute_difference_in_changes_between_members_as_percent_of_their_mean_size": 0.0}, "PBEsol against r²SCAN+rVV10": {"on_each_member's_sign": {"agree": 3, "disagree": 0}, "on_each_pair's_order": {"agree": 3, "disagree": 0}, "mean_difference": -1.43, "mean_absolute_difference_as_percent_of_the_mean_size": 1.2, "mean_absolute_difference_in_changes_between_members_as_percent_of_their_mean_size": 5.4}, "LDA against r²SCAN+rVV10": {"on_each_member's_sign": {"agree": 3, "disagree": 0}, "on_each_pair's_order": {"agree": 3, "disagree": 0}, "mean_difference": 0.2, "mean_absolute_difference_as_percent_of_the_mean_size": 0.2, "mean_absolute_difference_in_changes_between_members_as_percent_of_their_mean_size": 8.1}}}]}